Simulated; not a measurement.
{"formula": "K2NaNbOF5", "space_group": "I4mm", "property": "a calculation that gave no result", "of": {"calculation": "magnetocrystalline anisotropy", "settings": {"functional": "r2SCAN", "self-consistent": false}}, "method": {"name": "magnetocrystalline anisotropy, for the crystal as relaxed in r²SCAN", "program": "dft"}, "notes": ["The remaining notes are on the crystal's structure and ground state.", "r²SCAN can choose the wrong magnetic order, or give one to a crystal that really has none."], "caution": "The crystal's structure or ground state is in some doubt; see the notes after the results.", "structure": {"cell": {"a": 6.029, "c": 8.452}, "sites": [["K", "4b", 0, 0.5, 0], ["Na", "2a", 0, 0, 0.2384], ["Nb", "2a", 0, 0, 0.7566], ["O", "2a", 0, 0, 0.9666], ["F", "2a", 0, 0, 0.5042], ["F", "8c", 0.2401, 0.2401, 0.7266]], "relaxed_in": "r²SCAN", "starting_structure": "a calculated one from the Alexandria database"}, "ground_state": {"method": "r²SCAN", "program": "dft", "energy_above_hull_meV_per_atom": 30, "magnetic_order": "antiferromagnetic", "kind_of_order_is_decided_in_this_method": false}, "notes_on_the_results": {"notes": ["The anisotropy is not settled, since the spins' response to spin–orbit coupling could not be solved in second variation. Self-consistent runs, which don't need that response, weren't made.", "The remaining notes are on the crystal's structure and ground state.", "The magnetic order is undecided, since the lowest states are too close to rank with confidence.", "The gap depends on the order: in r²SCAN and on the same k-points, another state, with a net moment of 1.0 μB per formula unit, has a gap that is 0.06 eV narrower.", "Without a U, the gap in r²SCAN of a compound with moments on an open d shell can be several times too narrow."]}, "run_times": {"this_calculation": ["r²SCAN single point with force-theorem magnetic anisotropy, stopped by an error (20 atoms, 32 k-points, spin-polarised): 34 s on 16 vCPUs (AMD EPYC).", "r²SCAN single point (20 atoms, 32 k-points, spin-polarised): 49 s on 4 vCPUs (Intel Xeon).", "pymatgen, Ewald sums of magnetic dipoles: 1 s on 4 vCPUs (Intel Xeon).", "Together these used 12 vCPU-minutes."]}}